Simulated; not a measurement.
{"material": "amorphous B₅₁H₂₈N₂₁ at 2.017 g/cm³", "nominal_atomic_percent": {"B": 51.0, "H": 28.0, "N": 21.0}, "how_its_cells_were_made": "Learned potentials (NEPs) cooled 6 melts of about 124 atoms (starting temperature 3200 to 3400 K) at 7.1 to 30 K/ps, at the stated density. Of several coolings of each, the amorphous one of lowest energy was annealed by the learned potential PET-MAD. The amorphous ones were 5 from NEP89. VASP, in r²SCAN+rVV10 without spin, then relaxed each glass's atoms at 0 K. Springs hindered gas molecules from forming while it was hot. The density is an input. So fast a quench leaves far more dangling bonds than a real film has, and the composition may really crystallise or unmix.", "remarks": ["Some of these results are doubtful; see the notes after them."], "cell": "Number 4 of 5. One cell's values scatter about the glass's.", "atoms_in_the_cell": {"B": 63, "H": 35, "N": 26}, "structure": {"method": "A learned potential's quench, last relaxed in r²SCAN+rVV10 by our DFT code.", "cubic_cell_side_angstrom": 9.617, "positions_angstrom": {"B": [[6.26, 0.44, 2.45], [0.93, 1.11, 6.23], [2.41, 2.63, 2.88], [7.9, 9.48, 2.15], [9.25, 2.11, 5.36], [7.48, 2.71, 5.53], [8.61, 4.7, 6.03], [1.14, 6.79, 9.44], [8.92, 5.84, 3.98], [4.96, 3.42, 2.56], [6.82, 2.76, 7.1], [2.37, 2.11, 1.19], [7.1, 5.7, 7.56], [4.79, 6.25, 2.07], [6.05, 4.14, 1.39], [8.53, 0.16, 0.53], [3.3, 1.18, 2.39], [8.58, 3.26, 6.75], [8.4, 6.35, 9.5], [6.02, 1.34, 1.02], [5.98, 6.67, 9.54], [6.95, 2.81, 0.59], [7.28, 1.17, 9.54], [8.81, 1.21, 8.64], [7.81, 0.15, 6.64], [9.05, 1.07, 2.08], [9.51, 0.14, 7.27], [6.49, 6.97, 3.57], [4.62, 5.79, 7.47], [7.02, 1.24, 7.77], [5.1, 2.85, 0.89], [2.44, 6.94, 1.94], [7.65, 1.2, 3.18], [3.58, 6.54, 9.47], [6.74, 9.35, 0.79], [3.95, 1.51, 0.78], [7.82, 1.17, 4.88], [4.95, 1.7, 2.3], [3.46, 3.99, 3.07], [9.15, 0.33, 5.58], [6.59, 1.35, 6.12], [7.71, 2.67, 8.59], [2.76, 9.02, 5.72], [2.46, 3.8, 1.58], [7.25, 6.16, 2.07], [9.51, 6.3, 7.31], [3.85, 7.54, 3.91], [3.1, 4.22, 6.38], [3.45, 3.09, 0.18], [5.5, 3.66, 6.83], [9.44, 2.88, 8.3], [8.04, 2.6, 2.21], [0.72, 2.78, 6.69], [6.21, 8.09, 5.77], [2.58, 8.34, 8.24], [5.02, 9.17, 5.38], [0.82, 1.49, 7.9], [4.28, 2.17, 5.29], [0.02, 6.79, 1.96], [0.99, 5.0, 5.77], [1.31, 7.38, 4.0], [2.39, 6.62, 7.09], [3.98, 2.37, 3.62]], "H": [[9.05, 8.81, 0.09], [6.99, 3.48, 4.76], [4.17, 0.66, 9.58], [0.03, 2.61, 4.39], [7.86, 7.72, 7.0], [1.51, 4.48, 1.33], [8.32, 8.47, 2.57], [5.63, 7.09, 5.98], [6.66, 8.44, 7.85], [7.07, 4.79, 3.79], [2.23, 1.02, 4.62], [3.16, 3.24, 8.66], [6.05, 0.71, 8.25], [2.97, 0.07, 2.65], [2.66, 9.21, 9.02], [9.12, 2.26, 1.49], [9.47, 9.08, 4.85], [0.26, 3.69, 9.06], [1.27, 7.93, 5.04], [1.43, 1.57, 0.74], [5.84, 5.42, 5.92], [6.14, 3.77, 2.81], [3.46, 4.23, 0.81], [4.71, 0.95, 6.85], [8.49, 3.61, 2.65], [1.42, 2.57, 3.51], [7.25, 8.86, 4.1], [8.05, 7.65, 4.76], [5.0, 8.45, 0.32], [0.49, 0.87, 2.57], [1.79, 1.26, 8.52], [0.16, 8.67, 7.64], [6.87, 7.4, 2.4], [5.55, 9.24, 2.94], [3.22, 4.79, 3.92]], "N": [[3.63, 6.57, 1.27], [5.99, 5.66, 1.38], [3.85, 8.64, 4.81], [2.38, 6.87, 8.71], [2.54, 7.23, 3.33], [2.66, 8.17, 6.89], [4.24, 3.29, 6.25], [0.09, 6.85, 3.4], [7.15, 8.44, 6.94], [5.84, 5.15, 6.91], [5.08, 0.99, 5.89], [7.11, 7.94, 4.53], [8.22, 5.89, 6.72], [1.2, 7.02, 1.22], [7.16, 6.17, 8.84], [8.45, 6.36, 1.3], [9.44, 4.91, 4.88], [2.18, 0.69, 5.58], [5.98, 8.18, 0.24], [3.43, 5.6, 6.75], [9.57, 6.53, 8.73], [1.08, 6.22, 6.53], [4.75, 6.34, 8.75], [7.46, 5.7, 3.55], [1.71, 3.83, 6.21], [5.01, 6.83, 3.37]]}}, "density": {"method": "It's an input.", "g_per_cm3": 2.02}, "pressure": {"method": "The static pressure at that density, in r²SCAN+rVV10 by our DFT code.", "known_error": "It was within 1.5 GPa of VASP's in 19 films. It depends on the quench, and isn't a prediction of a deposited film's stress.", "gpa": 8.1}, "thermal_conductivity": {"method": "Calculated by the harmonic theory of Allen and Feldman, in r²SCAN+rVV10 without spin, by our plane-wave PAW DFT code. That relaxed the cell's atoms again at its volume, to 0.003 eV/Å, and found its force constants by perturbation theory, at 500 eV and the k-point (¼, ¼, ¼). They were interpolated to 4×4×4 wavevectors, with the long-ranged forces of the Born charges. A mode's diffusivity sums its couplings to the others by the heat flux, and we gave that sum's delta function a Gaussian's standard deviation of 2.2 meV, which is four spacings of the lower half of the modes. The modes have Bose–Einstein statistics, and the structure is frozen at every temperature. Anharmonicity, the long free paths of sound waves, any electrons' heat and a film's interfaces are left out.", "known_error": "It failed its check, and can read far too low. For 17 films of silicon nitride, silicon and carbon at room temperature, it gave a median 0.7 of the measured value, and 0.4 to 1.0 for eight in ten. It told them apart no better than one constant does. Hydrogenated silicon came out at a third of the measured value, and a bulk diamond-like carbon at under a tenth. Three carbon films read 0.8 to 1.5 at room temperature, and 0.4 to 0.9 at 100 K.", "cautions": ["Some of these results are doubtful; see the notes after them."], "at_300_k_w_per_m_k": 1.18, "along_x_y_and_z_at_300_k_w_per_m_k": [1.65, 0.861, 1.04], "by_temperature_w_per_m_k": {"100 K": 0.371, "150 K": 0.604, "200 K": 0.824, "250 K": 1.02, "300 K": 1.18, "400 K": 1.43, "500 K": 1.6, "600 K": 1.72}, "notes_on_the_results": {"cautions": ["In this cell, halving or doubling the Gaussian changes the value at 100 K by 16%."]}}, "dielectric_response": {"method": "Perturbation theory in r²SCAN+rVV10 by our DFT code, on a shifted 2×2×2 mesh, with the ions' part from the harmonic modes at Γ. One soft mode can dominate that part in a cell.", "known_error": "These weren't checked against measurements, and defect levels in a quenched cell's gap can inflate them. In 16 cells the electronic constant was a median 7% above that of a method in VASP, and the static one 11%.", "electronic_dielectric_constant": 4.83, "static_dielectric_constant": 6.59, "mean_born_charges_e": {"B": 0.87, "H": -0.05, "N": -2.04}}, "notes_on_the_results": {"remarks": ["1 of the 6 melts ended with crystallites or stacked layers, and is left out."]}, "run_times": ["r²SCAN+rVV10 relaxation, perturbation theory with a field and Allen–Feldman sums in our DFT code (124 atoms): 506 s on 16 vCPUs (AMD EPYC)."]}